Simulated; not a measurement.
{"formula": "AgIr5S8", "space_group": "F-43m", "property": "electric field gradients and quadrupole couplings", "method": {"name": "r²SCAN", "program": "dft", "known_error": "These runs use the DFT code's usual PAW data, as the ground state did."}, "notes": ["The gradients are for atoms at rest. Vzz is the tensor's principal value of largest size. A coupling is the size of eQVzz/h, for the isotope's tabulated quadrupole moment Q (Stone, IAEA, INDC(NDS)-0833, 2021). A site's number counts its element's sites in the structure's order.", "Spin–orbit coupling is left out, which can move the gradients at and beside Ir. In our tests it moved some heavy elements' by next to nothing, and Bi's in Bi₂Se₃ by over half.", "The gradients are those of the magnetic state, whose order, uneven filling of the orbitals or slight distortion can give a site a gradient or an asymmetry that the structure's symmetry forbids. Where it makes a site's atoms differ, the largest is given. An NQR line leaves out the hyperfine field of that order, which would split it.", "The gradient at Ir depends on how its open d shell is filled, which spin–orbit coupling, left out here, can change. In our tests on four salts of Fe with nearly degenerate d orbitals, the splittings were mostly 1.6 to 3 times too large.", "The remaining notes are on the crystal's structure and ground state.", "The magnetic orders were compared without spin–orbit coupling, which is strong on Ir, and can change which is lowest.", "r²SCAN can give a metal moments that are too large, or that the real one lacks, and can choose the wrong order."], "caution": "Some of these results are doubtful; see the notes after them.", "values": {"sites": {"Ag": {"Vzz_1e21_V_per_m2": 0.0}, "Ir1": {"Vzz_1e21_V_per_m2": 0.0}, "Ir2": {"Vzz_1e21_V_per_m2": -10.1, "asymmetry": 0.0, "Vzz_axis": "along ⟨111⟩", "isotope": "191Ir", "quadrupole_coupling_size_MHz": 200, "highest_NQR_line_MHz": 99.8}, "S1": {"Vzz_1e21_V_per_m2": 4.24, "asymmetry": 0.0, "isotope": "33S", "quadrupole_coupling_size_MHz": 7.12, "highest_NQR_line_MHz": 3.56}, "S2": {"Vzz_1e21_V_per_m2": -3.14, "asymmetry": 0.0, "isotope": "33S", "quadrupole_coupling_size_MHz": 5.27, "highest_NQR_line_MHz": 2.64}}}, "structure": {"cell": {"a": 9.994}, "sites": [["Ag", "4a", 0, 0, 0], ["Ir", "4c", 0.25, 0.25, 0.25], ["Ir", "16e", 0.6263, 0.6263, 0.6263], ["S", "16e", 0.3855, 0.3855, 0.3855], ["S", "16e", 0.8594, 0.8594, 0.8594]], "relaxed_in": "r²SCAN", "starting_structure": "a calculated one from the Alexandria database"}, "ground_state": {"method": "r²SCAN", "program": "dft", "energy_above_hull_meV_per_atom": 104, "magnetic_order": "ferromagnetic"}, "notes_on_the_results": {"notes": ["By Löwdin's projections in the DFT code, Ir2's d orbitals hold 7.84 electrons, and dxy + dx²−y² − (dxz + dyz)/2 − dz² is −0.02, with z along the axis of Vzz. These counts move charge from anions to cations, so they compare only between sites with like neighbours, and to about 0.03 electron. A positive imbalance makes Vzz more positive, but uneven p orbitals, which aren't counted, often outweigh it.", "The gradient at Ir2 is less sure than the known error says.", "At S1 and S2, a coarser mesh of k-points may change the gradient by up to a quarter, or by 0.04 × 10²¹ V/m² where it is small.", "The remaining notes are on the crystal's structure and ground state.", "The Ir ions lie on a symmetry axis and, by a rough count from the net moment, may have their d level partly filled. Uniform strains that split it led to no clearly lower state, but no run started from a Jahn–Teller distortion that alternates from ion to ion. So r²SCAN could have missed a gap that needs such a distortion, or an order of the orbitals or charges."]}, "run_times": {"this_property": ["r²SCAN single point with electric field gradients (14 atoms, 9×9×9 k-mesh, spin-polarised): 2.9 min on 4 vCPUs (Intel Xeon).", "r²SCAN single point with electric field gradients on a coarser k-mesh as a check (14 atoms, 7×7×7 k-mesh, spin-polarised): 2.2 min on 4 vCPUs (Intel Xeon).", "r²SCAN single point (14 atoms, 7×7×7 k-mesh, spin-polarised): 49 s on 4 vCPUs (AMD EPYC).", "Together these used 24 vCPU-minutes."]}}